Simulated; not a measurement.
{"formula": "Au3Zn5", "space_group": "C2/m", "property": "orbital make-up of the electronic states", "method": {"name": "r²SCAN, with Löwdin's projections of the states", "program": "our DFT code", "known_error": "In our tests on 61 crystals, our DFT code and VASP agreed within 0.05 eV on a centre and 1 point on a share nine times in ten, but another choice of orbitals often changes a share by 10 to 60% of itself, and typically moves a centre by 0.1 eV, or by 0.3 for an early metal's d and 0.7 for a metal's p."}, "notes": ["Our DFT code projects the states on free atoms' orbitals, made orthogonal by Löwdin's method, and our own script averages over energy, so counts and shares are approximate.", "A shell's centre is the mean energy of the middle 80% of its filled states, over all its element's atoms, and its marks are the means around their 10% and 90% points. Its count includes its share of the bonds, so a formally empty shell has one too.", "In our tests against measurement (in arXiv:1505.05245 and arXiv:2007.11150), r²SCAN put the d states of Zn and Cd 1.6 to 3.2 eV too high.", "Energies are from the Fermi level, and states are counted down to −12 eV, or −17 for Zn 3d. A shell may have gaps between its marks, so its centre is a mean and needn't be a level. Weight in a distant band can pull a mark far out, and the centre too.", "Densities of states are of both spins, and are converged to about 5%, except beside narrow peaks and in dips. Those at the Fermi level are averaged over about 0.1 eV, so beside a steep edge they take in its tail.", "These states are calculated without spin–orbit coupling, which would split Au 5d."], "caution": "Some of these results are doubtful; see the notes after them.", "structure": {"cell": {"a": 5.107, "b": 14.061, "c": 7.435, "beta": 108.53}, "sites": [["Au", "4g", 0, 0.1671, 0], ["Au", "4h", 0, 0.2618, 0.5], ["Au", "4i", 0.3567, 0, 0.6653], ["Zn", "4i", 0.2485, 0, 0.996], ["Zn", "8j", 0.1106, 0.3268, 0.1922], ["Zn", "8j", 0.1493, 0.0959, 0.3467]], "relaxed_in": "r²SCAN", "starting_structure": "a calculated one from the Alexandria database"}, "values": {"filled_shells": {"Au 5d": {"electrons_per_atom": 9.8, "centre_eV": -5.41, "lower_mark_eV": -7.5, "upper_mark_eV": -4.0}, "Zn 3d": {"electrons_per_atom": 10.0, "centre_eV": -7.89, "lower_mark_eV": -8.4, "upper_mark_eV": -7.0}}, "states_at_the_fermi_level_per_eV_per_atom": 0.14, "mean_states_per_eV_per_atom_in_ranges_from_the_fermi_level": {"−1.5 to 0 eV": 0.23, "−0.3 to 0 eV": 0.15, "0 to 0.3 eV": 0.17, "0 to 1.5 eV": 0.23}, "shares_at_the_fermi_level_percent": {"Au 5d": 8, "Zn 3d": 1, "the rest": 91}, "states_at_the_fermi_level_per_eV_per_atom_of_its_element": {"Au 5d": 0.03, "Zn 3d": 0.003}}, "ground_state": {"method": "r²SCAN", "program": "our DFT code", "energy_above_hull_meV_per_atom": 23, "magnetic_order": "none"}, "notes_on_the_results": {"notes": ["Within 1.5 eV of the Fermi level the density of states, per eV and atom and averaged over about 0.1 eV, is highest (0.31) at the upper end of that range. Within 1.5 eV of the Fermi level it is lowest (0.14) at −0.10 eV.", "The rest of the states lies in shells that aren't named, such as most elements' outer s, or in no orbital, as between the atoms. At the Fermi level it is so large that the named shells are a poor description. Most metals' empty p shells aren't projected on, so their neighbours' counts and shares take in part of that weight."]}, "run_times": {"this_property": ["Our DFT code, r²SCAN single point with density of states (16 atoms, 320 k-points, 1,960-point k-mesh for the density of states): 81 s on 16 vCPUs (AMD EPYC)."]}}